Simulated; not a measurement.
{"formula": "Y3Co11B4", "space_group": "P6/mmm", "property": "magnetic ground state among collinear orders", "method": {"name": "r²SCAN", "program": "dft", "known_error": "On metals of V to Ni other than oxides and halides in our tests, it told rightly whether a magnet has a net moment or is an antiferromagnet in 82 of 96, made strong magnets' net moments 14% too large on average, and gave moments to 13 of 22 that have no magnetic order. Its competing phases and elements may have used one too. Put on one zero, their energies agreed within 0.13 meV per atom in nine of ten, but about one magnetic run in fifty ended in another state."}, "notes": ["The moments are spins alone, and a site's is that within a sphere whose radius is about 0.4 of its atom's shortest bond.", "A label such as Y1 counts that element's sites, in the structure's order.", "Moments that are too large can reverse the polarisation's sign, as they do in iron.", "r²SCAN puts the magnetic metals Cr, Fe and Co too low in energy beside many of their compounds, so one that has been made can seem unstable, most of all where that element is among its competing phases.", "In our tests r²SCAN made most magnetic metals' net moments too large, a few by over half. A weak moment can be several times too large, and even a large one may not be real."], "caution": "Some of these results are doubtful; see the notes after them.", "values": {"magnetic_order": "ferromagnetic", "kind_of_order_is_decided_in_this_method": false, "net_moment_μB_per_formula_unit": 10.39, "magnetisation_T": 0.57, "site_moments_μB": {"Y1": -0.24, "Y2": -0.13, "Co1": 1.96, "Co2": 0.1, "Co3": 1.36, "B": -0.03}, "list_of_orders": [{"order": "parallel spins with another filling of the orbitals", "energy_meV_per_magnetic_atom": -7.8}, {"order": "parallel spins", "energy_meV_per_magnetic_atom": 0}, {"order": "spins opposed in none of the Co1–Co3 pairs at 2.42 Å and 1/5 of the Co3–Co3 pairs at 5.82 Å", "energy_meV_per_magnetic_atom": 3.2}, {"order": "spins opposed in all of the Co1–Co3 pairs at 2.42 Å and none of the Co3–Co3 pairs at 5.82 Å (1.1 μB on Co)", "energy_meV_per_magnetic_atom": 216}]}, "measured": ["Measured: saturation moment per atom 0.24 μB (Ce3Co11B4 type, 4.2 K, mean moment per Co atom).", "Measured: saturation moment per atom 0.261 μB."], "structure": {"cell": {"a": 5.035, "c": 9.671}, "sites": [["Y", "1a", 0, 0, 0], ["Y", "2e", 0, 0, 0.3443], ["Co", "2c", "1/3", "2/3", 0], ["Co", "3g", 0.5, 0, 0.5], ["Co", "6i", 0.5, 0, 0.1996], ["B", "4h", "1/3", "2/3", 0.352]], "relaxed_in": "r²SCAN", "starting_structure": "a calculated one from the Open Quantum Materials Database"}, "ground_state": {"method": "r²SCAN", "program": "dft", "energy_above_hull_meV_per_atom": 46}, "notes_on_the_results": {"notes": ["By their coarse meshes of k-points, the list's energies can be several meV off.", "The polarisation is averaged over about 0.1 eV, and is negative since it favours the minority spin.", "The magnetic order is undecided, since the lowest states are too close to rank with confidence. One of them has opposed spins and no net moment, and the values are for another.", "This is the lowest state found from 27 collinear starts. The list's distances and energies, per magnetic atom, are from rougher runs with fewer k-points, on the structure relaxed from parallel spins. With the two compared states relaxed and with the full k-points, the best other state lies 2.3 meV per magnetic atom higher. The list leaves out further states, from +57 up. The atoms that count as magnetic here are 8/11 of the Co."]}}